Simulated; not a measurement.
{"formula": "GeSe", "space_group": "R-3m", "property": "spin–orbit splittings at the band edges", "method": {"name": "r²SCAN with spin–orbit coupling", "program": "dft", "known_error": "In our tests on 11 semiconductors with no atom heavier than tellurium, r²SCAN's split-off energies were typically 5% under the measured ones (in Carrier and Wei, arXiv:cond-mat/0403409), while its gaps are usually too narrow, and its spin splittings have had only one test against measurement (Sakano et al., arXiv:1205.3005)."}, "notes": ["The bands, and so the gap, were made self-consistent with spin–orbit coupling, with no atom moved.", "The crystal has an inversion, which with time reversal keeps every level twofold, so no band's spins are split.", "Coordinates of k are in the reciprocal axes of the conventional cell."], "caution": "The crystal's structure or ground state is in some doubt; see the notes after the results.", "structure": {"cell": {"a": 3.757, "c": 23.292}, "sites": [["Ge", "6c", 0, 0, 0.1252], ["Se", "6c", 0, 0, 0.4012]], "relaxed_in": "r²SCAN+rVV10", "starting_structure": "a calculated one from the Alexandria database"}, "values": {"r²SCAN_gap_without_the_coupling_eV": 0.13, "r²SCAN_gap_with_the_coupling_eV": 0.12, "valence_top_at": "Γ", "conduction_bottom_at": "near k = (0, 0.47, 1)", "valence_spin_splitting_meV": 0, "valence_spin_splitting_coefficient_α_eV_Å": 0, "conduction_spin_splitting_meV": 0, "conduction_spin_splitting_coefficient_α_eV_Å": 0}, "measured": ["Measured on GeSe (orthorhombic distorted rocksalt, Pnma): band gap 1.1 eV.", "Measured on GeSe (Pnma): band gap 1.08 eV (powder, optical reflectance).", "Measured on GeSe (orthorhombic, Pnma): band gap 1.16 eV."], "ground_state": {"method": "r²SCAN+rVV10", "program": "dft", "energy_above_hull_meV_per_atom": 0, "magnetic_order": "none"}, "notes_on_the_results": {"notes": ["Without the coupling, neither edge is a threefold level that lies clear of the other bands, so no split-off energy is given.", "The remaining notes are on the crystal's structure and ground state.", "In r²SCAN+rVV10, a gap as narrow as this crystal's is often half the real one, or less."]}, "run_times": {"this_property": ["r²SCAN single point, 2 runs (4 atoms): 4 s (100 k-points) and 5 s (400 k-points) on 4 vCPUs (AMD EPYC).", "r²SCAN single point with band energies, 3 runs (4 atoms, 256 k-points): from 5 s (bands at 8 k-points) to 8 s (bands at 154 k-points) on 4 vCPUs (AMD EPYC), summing to 19 s.", "r²SCAN+SOC single point with band energies (4 atoms, 196 k-points, with a search for the band edges over many further k-points): 8 s on 16 vCPUs (AMD EPYC).", "Together these used 4.0 vCPU-minutes."]}}